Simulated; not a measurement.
{"formula": "SrSn2GeBr8", "space_group": "P2/m", "property": "relaxed structure and formation energy", "method": {"name": "r²SCAN+rVV10", "program": "dft"}, "notes": ["A learned potential took the relaxation's first steps, and DFT finished it. No distortion of lower symmetry was looked for, except any that an order of spins or orbitals brings, so the crystal may be unstable against one.", "The values with spin–orbit coupling rest on a further run, with no atom moved. All the others leave it out.", "The hull is built from a list of measured and predicted phases of these elements, in the same method. Most of those were relaxed by a learned potential and then loosely by DFT, which in a few left the potential's cell as it was.", "A label such as Br1 counts that element's sites, in the structure's order.", "Our list of phases has no other structure of this formula, so none was compared.", "The gap of a halide in r²SCAN+rVV10 is typically 25 to 35% too narrow, by our tests."], "structure": {"cell": {"a": 6.656, "b": 8.673, "c": 7.002, "beta": 90.33}, "sites": [["Sr", "1a", 0, 0, 0], ["Sn", "2l", 0.5, 0.2596, 0.5], ["Ge", "1b", 0, 0.5, 0], ["Br", "2m", 0.2526, 0, 0.6421], ["Br", "2n", 0.2351, 0.5, 0.6673], ["Br", "4o", 0.2474, 0.2683, 0.1495]], "relaxed_in": "r²SCAN+rVV10", "before_relaxation": {"source": "a calculated one from the Alexandria database", "space_group": "P2/m", "cell": {"a": 6.817, "b": 8.878, "c": 7.114, "beta": 90.38}, "sites": [["Sr", "1a", 0, 0, 0], ["Sn", "2l", 0.5, 0.2595, 0.5], ["Ge", "1b", 0, 0.5, 0], ["Br", "2m", 0.2679, 0, 0.6543], ["Br", "2n", 0.2515, 0.5, 0.6781], ["Br", "4o", 0.2317, 0.2679, 0.1609]]}}, "values": {"formation_energy_eV_per_atom": -1.106, "energy_above_hull_meV_per_atom": 57, "cohesive_energy_eV_per_atom": 3.17, "band_gap_eV": 2.06, "gap_is_direct": false, "least_direct_gap_eV": 2.53, "density_g_per_cm3": 4.26, "volume_Å3_per_atom": 33.68, "magnetic_order": "none", "formation_energy_with_spin_orbit_eV_per_atom": -1.098, "band_gap_with_spin_orbit_eV": 1.98, "least_direct_gap_with_spin_orbit_eV": 2.48, "dimensions_of_bonding": 3, "is_polar": false, "nearest_neighbours_Å": {"Ge–Br": 2.8, "Sn–Br": 2.96, "Sr–Br": 3.03}, "neighbours": {"Sr": "6 Br at 3.03 Å [SrBr₆ octahedron, angles 80 to 100°]", "Sn": "6 Br (2 at 2.96, 2 at 2.97 and 2 at 2.98 Å) [SnBr₆ octahedron, angles 81 to 94°]", "Ge": "6 Br (4 at 2.80 and 2 at 2.81 Å) [GeBr₆ octahedron]", "Br1": "2 Sn at 2.96 Å and 1 Sr at 3.03 Å", "Br2": "1 Ge at 2.81 Å and 2 Sn at 2.98 Å", "Br3": "1 Ge at 2.80 Å, 1 Sn at 2.97 Å and 1 Sr at 3.03 Å"}, "lowest_mixture_of_other_formulas": [{"formula": "SnBr2", "space_group": "Pnma", "share_of_atoms": 0.5, "formation_energy_eV_per_atom": -0.832, "structure_is_from": "the Materials Project"}, {"formula": "GeBr2", "space_group": "P2_1/c", "share_of_atoms": 0.25, "formation_energy_eV_per_atom": -0.563, "structure_is_from": "the Materials Project"}, {"formula": "SrBr2", "space_group": "P4/n", "share_of_atoms": 0.25, "formation_energy_eV_per_atom": -2.424, "structure_is_from": "the Materials Project"}], "energy_above_that_mixture_meV_per_atom": 57}, "notes_on_the_results": {"notes": ["Through its 6 Br, Sr shares edges with 2 Ge, and corners with 8 Sn. Through its 6 Br, Sn shares edges with 2 Sn, and corners with 4 Sr and 4 Ge. Through its 6 Br, Ge shares edges with 2 Sr, and corners with 8 Sn.", "The formation energy is relative to fcc Sr (ferromagnetic in r²SCAN+rVV10, unlike the real metal; the moments lower that metal by about 8 meV per Sr atom), grey Sn, diamond Ge and solid Br₂.", "No moments survive from a start with parallel spins.", "The band gap is indirect, from the zone-boundary point k = (0, 0.5, 0) to a point near k = (0.19, 0, −0.04). The least direct gap lies at a point near k = (0.1, 0.48, −0.15). Here k is in the reciprocal axes of the conventional cell."], "on_the_method": {"known_error": "On compounds with a large volume per atom in our tests, it missed measured formation enthalpies by 0.06 eV per atom and volumes by 1.7% on average. Its competing phases and elements may have used any of our builds. Put on one zero, their energies agreed within 0.13 meV per atom in nine of ten, but about one magnetic run in fifty ended in another state."}}, "run_times": {"relaxation_and_ground_state": ["The learned potential PET-MAD, first guess at the structure, which DFT may not use (12 atoms): 7 s on 4 vCPUs (AMD EPYC).", "r²SCAN+rVV10 single point, 2 runs (12 atoms): 13 s (16 k-points) and 38 s (24 k-points, spin-polarised) on 4 vCPUs (Intel Xeon).", "r²SCAN+rVV10 single point (12 atoms, 96 k-points): 9 s on 16 vCPUs (Intel Xeon).", "r²SCAN+rVV10 relaxation (12 atoms, 24 k-points, 5 steps): 12 s on 16 vCPUs (Intel Xeon).", "r²SCAN+rVV10 single point with band energies, 3 runs (12 atoms, 24 k-points): from 6 s (bands at 70 k-points) to 10 s (bands at 81 k-points) on 16 vCPUs, summing to 23 s.", "r²SCAN+rVV10+SOC single point with band energies (12 atoms, 16 k-points, bands at 14 k-points): 12 s on 16 vCPUs (Intel Xeon).", "Together these used 19 vCPU-minutes."]}}